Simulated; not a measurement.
{"formula": "SrY2InO", "space_group": "P4/mmm", "property": "optical response and colour of a metal", "method": {"name": "r²SCAN", "program": "dft", "known_error": "In our tests on 21 metals, its reflectance near 633 nm missed the measured one by 4 percentage points in the median, but by 19 to 28 in copper, TiN and AuAl₂, and in an earlier test by 38 in VN."}, "notes": ["The spectrum is that of independent particles, without local fields or spin–orbit coupling. The free electrons' damping isn't calculated, but taken as 0.1 eV. The transitions between bands are smeared by 0.1 eV, and their lifetimes, which would smooth peaks and dips, are left out.", "A reflectance is a flat surface's at normal incidence, and the colour is that of its mirror reflection in daylight. They and ε are means over polarisations. The film is free-standing and has that mean ε, and the sunlight is AM1.5G. The sphere is far smaller than the wavelength, and a value for a range is a mean over photon energy.", "The lowest plasmon is taken as the first energy at which ε₁ rises through zero with an ε₂ under 2, or under 5 if that zero is sharp. The strongest peak of energy loss can lie far higher."], "structure": {"cell": {"a": 4.83, "c": 5.033}, "sites": [["Sr", "1a", 0, 0, 0], ["Y", "2e", 0, 0.5, 0.5], ["In", "1c", 0.5, 0.5, 0], ["O", "1b", 0, 0, 0.5]], "relaxed_in": "r²SCAN", "starting_structure": "a calculated one from the Alexandria database"}, "values": {"unscreened_plasma_energy_of_free_electrons_eV": 2.96, "least_unscreened_plasma_energy_over_polarisations_eV": 2.44, "polarisation_of_plasmon_and_onset": "across c", "lowest_plasmon_eV": 0.66, "interband_onset_eV": null, "width_of_clear_window_above_plasmon_eV": 0.01, "reflectance_percent": {"450 nm": 45, "550 nm": 56, "633 nm": 58, "650 nm": 58}, "permittivity_at_633_nm": {"ε1": -4.0, "ε2": 21}, "interband_ε2": {"0.5 eV": 1.4, "0.75 eV": 1.9, "1 eV": 13, "1.25 eV": 21, "1.5 eV": 30, "2 eV": 20, "3 eV": 8.9, "5 eV": 4.9}, "plasmonic_quality_−ε1/ε2_at_633_nm": 0.19, "colour_CIELAB": {"L*": 79, "a*": -2, "b*": 9, "C*": 9}, "sunlight_absorbed_by_an_opaque_piece_percent": 48, "daylight_through_a_10_nm_film_percent": 28, "width_of_hyperbolic_range_eV": 0.06, "absorption_of_a_small_sphere_in_water_um2_per_um3": {"400 to 700 nm": 22, "700 to 1350 nm": 3.8}, "mean_interband_ε2_from_800_to_2500_nm": 13}, "ground_state": {"method": "r²SCAN", "program": "dft", "energy_above_hull_meV_per_atom": 101, "magnetic_order": "none"}, "notes_on_the_results": {"notes": ["The free electrons' plasma energy is 2.96 eV (3.2 across c and 2.4 along c). The plasmon is given for light polarised across c, where the crystal conducts best. With the transitions between bands, the lowest plasmon lies at 0.66 eV, where that polarisation's ε₁ rises through zero and ε₂, with the free electrons' part, is 4.4. With such a loss a zero counts only if its width is under a fifth of its energy, and this one's width is 0.09 eV, which depends on the assumed damping. By axis, the lowest plasmons are: 0.66 eV across c and none under 8 eV (a zero at 0.50 eV is too damped) along c.", "Up to 8 eV, the mean ε₂ of the transitions between bands has a local peak of 32 at 1.6 eV. For light polarised across c, the ε₂ of the transitions between bands is already over 1 at 0.3 eV, the lowest energy that is looked at, so no onset is given. It stays under 1 from the plasmon up to 0.67 eV, which is a clear window of 0.01 eV, less than the transitions are smeared by.", "At 633 nm, by axis, ε is −1.3 + 19i across c and −9.3 + 24i along c. Depending on the polarisation, it reflects 54% across c and 65% along c, a contrast of 10 points by the unrounded values.", "The absorption of a small sphere of it in water has no strong, clear peak between 0.5 and 5 eV, but rises to 82 μm² per μm³ by 5 eV. The sphere's plasmon needs ε₁ near −3.5 and a small ε₂.", "From 0.55 eV to 0.61 eV the crystal is hyperbolic: ε₁ is negative for one polarisation and positive for another, and in both larger in size than ε₂. The loss matters least at 0.57 eV, where ε is −10 + 6.3i across c and 6.6 + 3.7i along c. Its lower end is set by the positive ε₁, and just beyond it ε is 4.0 + 4.4i along c. Its upper end is set by the negative ε₁, and just beyond it ε is −4.2 + 5.0i across c."]}, "run_times": {"this_property": ["r²SCAN single point with independent-particle optics (5 atoms, 490 k-points, 245-point k-mesh for the optics, 76 bands, k·p interpolation between the k-points): 54 s on 4 vCPUs (Intel Xeon)."]}}